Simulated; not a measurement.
{"material": "amorphous SiO₂/largely crystalline HfO₂ with an oxide layer of 75% Ba and 25% Ge", "family": "dipole layers between amorphous silica and largely crystalline hafnia", "design": {"dopant": "Ba", "codopant": "Ge", "share": 25}, "added_cations_1e14_per_cm2": {"Ba": 5.44, "Ge": 1.81}, "method": "Learned potentials made this structure. NEP89 quenched the two films, and PET-MAD relaxed them, and then, with every mass set to 25 u, melted the middle of the stack at 5000 K, held it at 3200 K for 4.5 ps, cooled it to 1400 K in 9 ps and then to 100 K, and relaxed it. r²SCAN at 500 eV (PAW, Γ point, dipole correction) then relaxed it for up to 12 steps, towards 0.12 eV/Å. Atoms tagged 0 stayed where the potentials put them, and those tagged 2 moved as one body. The undoped stacks' and crystalline oxides' values were calculated beforehand in the DFT code, with the same PAW files. A threshold shift is the vacuum step of a blank, which is the same stack with a layer of HfO₂, less this stack's.", "check_against_measurements": "This method missed its check: for six elements, differences between mean shifts were 0.32 V off, where 0.25 was allowed and predicting no change gives 0.44. That supports a large change's direction, and not its size. The other quantities are unchecked. No measured shift was compared for Ba. No measured shift was compared for Ge.", "limits": "There is no silicon channel, gate metal or fixed charge, and the layer was put at the interface by hand. The potentials have no explicit long-range electrostatics. PET-MAD's energies favour large dipoles more than r²SCAN's do, so it probably exaggerates differences between layers. The slab's free faces can set its gap. The melt's height is fixed by an assumed volume for each oxide, which the added thickness mostly repeats.", "note": "This is one small glass. Its step scatters from glass to glass by 0.6 to 1.2 V, depending on the layer, so only the mean of many is a prediction. A state's shares are as the DFT code divides it among the atoms, and another division would give other shares.", "zero_of_the_shifts": "The blank only adds HfO₂ to HfO₂, which should shift nothing, yet its vacuum step lies 0.26 ± 0.05 V from that of the stack with no layer, for an unknown cause. So the zero of these shifts is unsure by about that much, and those from the blank were mostly more negative than the measured ones.", "threshold_shift_of_all_cells_V": {"mean": -1.152, "standard_error": 0.093, "cells": 126, "mean_from_the_stack_with_no_layer": -0.889}, "r2SCAN": {"vacuum_step_hafnia_less_silica_eV": 0.757, "slab_gap_eV": 3.113, "highest_filled_state_shares": {"O": 0.95, "Si": 0.0, "Hf": 0.05, "Ba": 0.0, "Ge": 0.0}, "lowest_empty_state_shares": {"O": 0.66, "Si": 0.3, "Hf": 0.0, "Ba": 0.03, "Ge": 0.01}, "threshold_shift_V": -2.053, "largest_force_left_eV_per_angstrom": 0.09, "dopants": {"Ba": {"effective_coordination_number": 4.85, "oxygen_bond_angstrom": 2.64, "share_of_its_oxygens_on_Si": 0.52, "share_of_its_oxygens_on_Hf": 0.52}, "Ge": {"effective_coordination_number": 3.84, "oxygen_bond_angstrom": 1.749, "share_of_its_oxygens_on_Si": 0.43, "share_of_its_oxygens_on_Hf": 0.0}}, "Si_O_Si_bridges": 40, "oxygens_on_one_Si": 16, "O_O_bonds": 0}, "structure_from_the_learned_potentials": {"cell_angstrom": [10.5, 10.5, 30.0], "elements": "O O Si O O O O Si O O O Si O O O Si O Si Si O O O O O O O Si O Si Si O O O Si O O Si O Si O Si O O O O Si O O Si O Si O O O O Si O O Si O O Si Si O O Si Si O Si Si O O O O Hf O O O O O O O O O Hf Hf O Hf Hf O O Hf O Hf O O O Hf O Hf Hf O O O O O O Hf Hf O O O Hf Hf O O Hf O Hf O O Hf O O O Hf O O O O Hf Hf O Hf O O O Hf O O O O Hf Hf O O Ba Ge Ge Ba Ba Ba Ba O O Ba O O O O O O", "tags": "100010011000011001001011001001101010111110011001111100111000010011110011221211122212221211122112112121212221221112121211222212211112221121112121111111111111111111", "positions_angstrom": [[6.418, 9.159, 10.034], [10.329, 9.98, 5.699], [3.38, 1.358, 6.402], [6.757, 5.049, 8.596], [0.854, 9.128, 10.082], [6.169, 8.656, 5.899], [4.841, 9.188, 8.081], [2.319, 8.526, 15.574], [6.888, 3.691, 13.246], [3.032, 5.545, 5.474], [8.821, 7.913, 5.775], [7.364, 7.682, 6.442], [7.902, 3.769, 6.627], [8.05, 7.066, 10.402], [4.92, 0.885, 9.978], [0.332, 0.782, 6.517], [10.494, 8.426, 7.807], [3.954, 2.139, 9.459], [10.331, 9.633, 8.896], [9.469, 2.91, 8.623], [9.839, 7.925, 12.051], [4.723, 3.605, 9.223], [5.83, 5.227, 11.046], [7.171, 0.876, 8.698], [10.488, 4.592, 6.919], [1.016, 7.548, 5.508], [8.316, 2.005, 9.599], [3.54, 8.05, 6.136], [9.413, 3.357, 7.062], [7.71, 6.654, 17.666], [1.013, 7.565, 15.671], [0.295, 0.471, 8.121], [9.007, 1.424, 10.868], [10.304, 8.426, 6.177], [5.976, 9.15, 13.847], [1.853, 0.997, 6.082], [0.832, 8.303, 11.494], [7.539, 7.102, 19.271], [1.151, 10.5, 13.611], [3.837, 2.851, 12.833], [2.475, 2.632, 12.094], [9.912, 2.078, 6.195], [6.963, 6.157, 6.139], [5.727, 2.496, 17.057], [1.06, 4.847, 9.469], [3.625, 4.202, 6.24], [1.872, 6.428, 7.639], [10.116, 0.175, 13.973], [7.747, 8.363, 9.523], [1.502, 9.264, 12.567], [6.132, 4.2, 9.823], [7.16, 3.04, 10.155], [3.558, 1.579, 8.009], [3.666, 2.724, 5.55], [4.182, 8.186, 11.808], [5.893, 10.402, 9.113], [3.047, 8.55, 17.026], [4.324, 0.111, 5.935], [2.386, 6.914, 6.156], [5.187, 4.408, 6.607], [7.48, 7.823, 8.042], [8.891, 6.656, 11.723], [4.714, 9.126, 6.48], [2.556, 3.998, 7.463], [7.873, 6.316, 12.902], [0.897, 5.219, 11.041], [6.956, 1.443, 16.692], [1.594, 1.451, 12.866], [6.7, 4.818, 6.984], [1.29, 4.928, 7.875], [1.51, 6.772, 11.22], [8.88, 9.488, 9.529], [6.4, 5.738, 24.462], [1.15, 8.492, 22.701], [1.096, 0.85, 20.133], [1.142, 5.765, 22.51], [9.935, 7.06, 20.542], [6.813, 7.83, 16.971], [6.558, 10.442, 17.148], [4.654, 8.494, 22.69], [4.652, 0.519, 22.504], [6.4, 0.488, 24.457], [1.184, 7.172, 18.622], [2.898, 5.74, 24.456], [9.903, 9.612, 22.999], [8.148, 1.775, 24.094], [2.873, 4.606, 20.874], [8.149, 7.024, 24.092], [2.949, 8.549, 19.098], [2.943, 1.781, 20.038], [2.466, 5.12, 16.531], [4.65, 1.777, 24.088], [4.649, 3.243, 22.699], [4.568, 0.73, 20.419], [6.399, 4.853, 20.791], [9.9, 8.177, 24.526], [2.962, 9.815, 20.854], [8.174, 0.599, 20.354], [6.398, 8.18, 24.513], [4.479, 5.766, 20.329], [4.65, 7.029, 24.083], [4.507, 10.057, 18.81], [6.398, 2.93, 24.523], [6.359, 1.871, 19.954], [1.146, 3.24, 22.698], [9.897, 5.735, 24.462], [8.156, 8.489, 22.701], [8.358, 5.66, 20.508], [9.895, 4.359, 22.992], [9.896, 2.928, 24.519], [4.845, 7.462, 19.054], [0.791, 4.624, 18.736], [9.92, 3.132, 18.208], [2.896, 4.36, 22.992], [9.856, 9.821, 20.861], [2.903, 8.179, 24.513], [0.755, 5.86, 16.944], [9.903, 0.487, 24.471], [9.996, 8.463, 19.173], [8.33, 9.691, 18.858], [2.897, 2.929, 24.519], [2.903, 9.612, 22.988], [8.155, 0.514, 22.514], [4.651, 5.764, 22.506], [8.394, 4.21, 19.151], [1.148, 1.776, 24.091], [2.904, 0.488, 24.455], [5.291, 6.246, 13.659], [3.459, 7.846, 14.588], [6.398, 9.815, 20.737], [6.525, 3.566, 18.651], [6.4, 4.361, 22.993], [8.146, 3.236, 22.699], [1.147, 7.026, 24.09], [10.015, 4.601, 21.005], [0.868, 1.765, 18.297], [8.147, 5.764, 22.51], [1.179, 5.78, 20.351], [1.119, 9.679, 18.983], [2.841, 7.062, 20.497], [1.145, 0.517, 22.51], [9.291, 7.016, 17.448], [6.406, 9.612, 22.988], [6.291, 9.032, 18.628], [7.023, 5.249, 17.308], [2.033, 10.054, 14.935], [4.678, 6.192, 16.392], [6.417, 5.245, 12.788], [4.768, 8.008, 13.402], [8.231, 9.196, 15.134], [4.033, 7.101, 9.829], [9.307, 2.589, 13.513], [5.715, 1.284, 13.144], [4.727, 4.51, 18.766], [7.434, 1.362, 15.147], [3.009, 2.839, 17.491], [9.718, 1.836, 20.166], [10.176, 4.142, 16.489], [9.822, 5.341, 11.437], [8.107, 2.112, 17.696], [2.731, 2.245, 10.49], [1.519, 4.029, 11.955]]}, "structure_after_r2SCAN": {"cell_angstrom": [10.5, 10.5, 30.0], "elements": "O O Si O O O O Si O O O Si O O O Si O Si Si O O O O O O O Si O Si Si O O O Si O O Si O Si O Si O O O O Si O O Si O Si O O O O Si O O Si O O Si Si O O Si Si O Si Si O O O O Hf O O O O O O O O O Hf Hf O Hf Hf O O Hf O Hf O O O Hf O Hf Hf O O O O O O Hf Hf O O O Hf Hf O O Hf O Hf O O Hf O O O Hf O O O O Hf Hf O Hf O O O Hf O O O O Hf Hf O O Ba Ge Ge Ba Ba Ba Ba O O Ba O O O O O O", "tags": "100010011000011001001011001001101010111110011001111100111000010011110011221211122212221211122112112121212221221112121211222212211112221121112121111111111111111111", "positions_angstrom": [[6.436, 9.171, 10.023], [10.329, 9.98, 5.699], [3.38, 1.358, 6.402], [6.757, 5.049, 8.596], [0.875, 9.154, 10.046], [6.169, 8.656, 5.899], [4.841, 9.188, 8.081], [2.444, 8.67, 15.325], [7.04, 3.852, 13.239], [3.032, 5.545, 5.474], [8.821, 7.913, 5.775], [7.364, 7.682, 6.442], [7.902, 3.769, 6.627], [8.155, 7.097, 10.38], [4.911, 0.884, 9.963], [0.332, 0.782, 6.517], [10.494, 8.426, 7.807], [3.949, 2.144, 9.456], [10.331, 9.633, 8.896], [9.469, 2.91, 8.623], [9.932, 8.004, 12.063], [4.723, 3.605, 9.223], [5.898, 5.256, 11.0], [7.126, 0.872, 8.623], [10.488, 4.592, 6.919], [1.016, 7.548, 5.508], [8.303, 1.971, 9.558], [3.54, 8.05, 6.136], [9.413, 3.357, 7.062], [7.871, 6.756, 17.273], [1.119, 7.739, 15.392], [0.295, 0.471, 8.121], [8.957, 1.309, 10.79], [10.304, 8.426, 6.177], [6.075, 9.294, 13.486], [1.853, 0.997, 6.082], [0.918, 8.392, 11.485], [7.699, 7.201, 18.877], [1.262, 10.692, 13.536], [4.093, 2.955, 12.455], [2.614, 2.741, 11.981], [9.912, 2.078, 6.195], [6.963, 6.157, 6.139], [5.895, 2.603, 16.74], [1.067, 4.891, 9.465], [3.625, 4.202, 6.24], [1.872, 6.428, 7.639], [10.244, 0.421, 13.908], [7.76, 8.377, 9.517], [1.56, 9.438, 12.487], [6.142, 4.186, 9.819], [7.156, 3.01, 10.139], [3.558, 1.579, 8.009], [3.666, 2.724, 5.55], [4.172, 8.303, 11.543], [5.876, 10.39, 9.096], [3.256, 8.618, 16.717], [4.324, 0.111, 5.935], [2.386, 6.914, 6.156], [5.187, 4.408, 6.607], [7.48, 7.823, 8.042], [8.984, 6.737, 11.728], [4.714, 9.126, 6.48], [2.556, 3.998, 7.463], [7.937, 6.452, 12.887], [0.975, 5.306, 11.041], [7.104, 1.541, 16.388], [1.792, 1.628, 12.86], [6.7, 4.818, 6.984], [1.29, 4.928, 7.875], [1.582, 6.857, 11.187], [8.872, 9.51, 9.48], [6.605, 5.868, 24.059], [1.355, 8.622, 22.299], [1.308, 0.942, 19.75], [1.347, 5.894, 22.107], [10.118, 7.186, 20.136], [6.975, 7.935, 16.59], [6.719, 10.54, 16.816], [4.859, 8.624, 22.287], [4.858, 0.648, 22.102], [6.605, 0.618, 24.055], [1.383, 7.255, 18.249], [3.103, 5.869, 24.053], [10.108, 9.742, 22.596], [8.353, 1.904, 23.692], [3.066, 4.727, 20.462], [8.354, 7.153, 23.689], [3.142, 8.67, 18.772], [3.145, 1.904, 19.636], [2.567, 5.212, 16.033], [4.855, 1.906, 23.686], [4.854, 3.372, 22.296], [4.768, 0.87, 20.028], [6.587, 4.96, 20.374], [10.105, 8.306, 24.124], [3.126, 9.969, 20.465], [8.377, 0.71, 19.958], [6.603, 8.309, 24.111], [4.668, 5.888, 19.954], [4.855, 7.158, 23.68], [4.696, 10.153, 18.459], [6.603, 3.059, 24.12], [6.556, 1.989, 19.579], [1.351, 3.369, 22.296], [10.102, 5.864, 24.059], [8.361, 8.618, 22.298], [8.559, 5.789, 20.115], [10.1, 4.488, 22.589], [10.102, 3.057, 24.116], [5.035, 7.568, 18.706], [0.994, 4.717, 18.33], [10.107, 3.229, 17.909], [3.101, 4.49, 22.589], [10.077, 9.952, 20.448], [3.108, 8.308, 24.11], [0.91, 5.964, 16.586], [10.108, 0.616, 24.068], [10.2, 8.584, 18.774], [8.533, 9.788, 18.464], [3.102, 3.058, 24.116], [3.108, 9.741, 22.585], [8.36, 0.643, 22.111], [4.856, 5.893, 22.103], [8.569, 4.338, 18.761], [1.353, 1.905, 23.688], [3.109, 0.617, 24.053], [5.315, 6.41, 13.434], [3.511, 8.016, 14.263], [6.614, 9.93, 20.338], [6.688, 3.716, 18.303], [6.605, 4.49, 22.59], [8.351, 3.365, 22.296], [1.352, 7.155, 23.688], [10.215, 4.72, 20.586], [1.056, 1.867, 17.92], [8.352, 5.893, 22.107], [1.378, 5.89, 19.963], [1.324, 9.788, 18.573], [3.025, 7.191, 20.154], [1.35, 0.646, 22.107], [9.454, 7.105, 17.066], [6.611, 9.741, 22.585], [6.477, 9.121, 18.282], [7.184, 5.353, 16.907], [2.169, 10.235, 14.822], [4.784, 6.346, 16.116], [6.495, 5.358, 12.733], [4.83, 8.175, 13.12], [8.362, 9.318, 14.81], [4.077, 7.002, 9.734], [9.502, 2.959, 13.919], [6.084, 1.411, 12.736], [4.887, 4.648, 18.367], [7.576, 1.456, 14.846], [3.182, 2.952, 17.106], [9.912, 1.961, 19.782], [10.291, 4.227, 16.119], [9.913, 5.417, 11.474], [8.307, 2.203, 17.331], [2.655, 2.276, 10.38], [1.683, 4.155, 11.919]]}, "run_times": ["melt and quench of 2 cells with the learned potential PET-MAD, 64 runs (162 atoms): 2,371 to 5,927 s each on 4 vCPUs (AMD EPYC, Intel Xeon).", "r²SCAN relaxation, 126 runs (162 atoms): 121 to 983 s each on 16 vCPUs (AMD EPYC, Intel Xeon).", "HSE06 single point, 4 runs (162 atoms): 377 to 1,024 s each on 16 vCPUs (AMD EPYC, Intel Xeon).", "r²SCAN relaxation (162 atoms): 635 s on 16 vCPUs (AMD EPYC)."]}